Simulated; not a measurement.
{"formula": "MnNi4Au", "space_group": "F-43m", "property": "electric field gradients and quadrupole couplings", "method": {"name": "r²SCAN", "program": "our DFT code", "known_error": "In our tests on 74 crystals, none a known magnet or with a U, 83 quadrupole couplings lay typically 10% from the measured ones, but small ones can be far off, and in four salts with nearly degenerate d orbitals Fe's Mössbauer splittings were mostly 1.6 to 3 times too large."}, "notes": ["The gradients are for atoms at rest. Vzz is the tensor's principal value of largest size. A coupling is the size of eQVzz/h, for the isotope's tabulated quadrupole moment Q (Stone, IAEA, INDC(NDS)-0833, 2021).", "Spin–orbit coupling is left out, which can move the gradients at and beside Au. In our tests it moved some heavy elements' by next to nothing, and Bi's in Bi₂Se₃ by over half.", "The gradient at Ni is less sure than the known error says. In our repeats of gradients over 0.3 × 10²¹ V/m² that passed our other checks, our DFT code's and VASP's sizes differed by over a quarter at 17 of 48 sites of Ni and 12 of 44 of Ir, against 4% of all others.", "The gradients are those of the magnetic state, whose order, uneven filling of the orbitals or slight distortion can give a site a gradient or an asymmetry that the structure's symmetry forbids. Where it makes a site's atoms differ, the largest is given. An NQR line leaves out the hyperfine field of that order, which would split it.", "The remaining notes are on the crystal's structure and ground state.", "r²SCAN can give a metal moments that are too large, or that the real one lacks, and can choose the wrong order."], "values": {"sites": {"Mn": {"Vzz_1e21_V_per_m2": 0.0}, "Ni": {"Vzz_1e21_V_per_m2": 1.66, "asymmetry": 0.0, "Vzz_axis": "along ⟨111⟩", "isotope": "61Ni", "quadrupole_coupling_size_MHz": 6.51, "highest_NQR_line_MHz": 3.25}, "Au": {"Vzz_1e21_V_per_m2": 0.0}}}, "structure": {"cell": {"a": 6.66}, "sites": [["Mn", "4a", 0, 0, 0], ["Ni", "16e", 0.6249, 0.6249, 0.6249], ["Au", "4c", 0.25, 0.25, 0.25]], "relaxed_in": "r²SCAN", "starting_structure": "a calculated one from the Alexandria database"}, "ground_state": {"method": "r²SCAN", "program": "our DFT code", "energy_above_hull_meV_per_atom": 87, "magnetic_order": "ferromagnetic"}, "notes_on_the_results": {"notes": ["Among the atoms of Ni, Vzz lies along 4 different directions.", "By Löwdin's projections, Ni's d orbitals hold 8.88 electrons, and dxy + dx²−y² − (dxz + dyz)/2 − dz² is +0.16, with z along the axis of Vzz. These counts move charge from anions to cations, so they compare only between sites with like neighbours, and to about 0.03 electron. A positive imbalance makes Vzz more positive, but uneven p orbitals, which aren't counted, often outweigh it."]}, "run_times": {"this_property": ["Our DFT code, r²SCAN single point with electric field gradients, 2 runs (6 atoms, spin-polarised): 1.7 min (14×14×14 k-mesh) and 2.6 min (17×17×17 k-mesh) on 4 vCPUs (AMD EPYC).", "Our DFT code, r²SCAN single point (6 atoms, 11×11×11 k-mesh, spin-polarised): 66 s on 4 vCPUs (AMD EPYC).", "Together these used 21 vCPU-minutes."]}}